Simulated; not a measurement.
{"formula": "Tl6TeO12", "space_group": "R-3", "property": "effective masses", "method": {"name": "r²SCAN without spin–orbit coupling or phonons, as the bare bands' conductivity masses, averaged over each edge's carriers at 300 K", "program": "The DFT code and BoltzTraP2 26.3.1", "known_error": "Our tests don't cover masses that fail their checks, or that are from a gap under 0.1 eV."}, "notes": ["Carrier masses, by BoltzTraP2 on the DFT code's bands in r²SCAN without spin–orbit coupling, whose gap is 0.07 eV. They are averaged over the carriers in all of a band edge's valleys at 300 K, with one relaxation time. The figures in these notes are only a guide, and aren't given as values."], "caution": "Some of these results are doubtful; see the notes after them.", "structure": {"cell": {"a": 9.711, "c": 9.519}, "sites": [["Tl", "18f", 0.0445, 0.2581, 0.6509], ["Te", "3a", 0, 0, 0], ["O", "18f", 0.0226, 0.2244, 0.399], ["O", "18f", 0.0387, 0.1833, 0.8885]], "relaxed_in": "r²SCAN", "starting_structure": "a measured one from the Crystallography Open Database"}, "values": {"electron_mass_mₑ": null, "hole_mass_mₑ": null}, "ground_state": {"method": "r²SCAN", "program": "dft", "energy_above_hull_meV_per_atom": 0, "magnetic_order": "none"}, "notes_on_the_results": {"notes": ["Electrons, whose edge lies at Γ: 0.17 mₑ in the ab plane and 0.13 along c, with a harmonic mean of 0.15. Their density-of-states mass, with all bands and valleys, is 0.15 mₑ. At the edge's own wavevector, the next band lies 4.17 eV higher. Among the states within 0.1 eV of the edge, that vertical distance falls to about 4.04 eV.", "Holes, whose edge lies at Γ: 6.69 mₑ in the ab plane and 6.07 along c, with a harmonic mean of 6.47. Their density-of-states mass, with all bands and valleys, is 8.74 mₑ. At the edge's own wavevector, the next band lies 0.05 eV lower. Among the states within 0.1 eV of the edge, that vertical distance falls to zero.", "With a gap under 0.1 eV the masses are unsure, since a slight error in the levels could close it, or change a light mass greatly.", "The remaining notes are on the crystal's structure and ground state.", "In r²SCAN, a gap as narrow as this crystal's is often half the real one, or less."]}, "run_times": {"this_property": ["r²SCAN single point with band energies, 6 runs (19 atoms, 160 k-points): from 11 s (bands at 46 k-points) to 24 s (bands at 320 k-points) on 16 vCPUs (AMD EPYC), summing to 1.8 min.", "BoltzTraP2, band interpolation and Boltzmann transport (19 atoms, 8 bands, 485 irreducible k-points): 38 s on 4 vCPUs (Intel Xeon).", "Together these used 31 vCPU-minutes."]}}